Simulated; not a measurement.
{"formula": "Zr2NS", "space_group": "P6_3/mmc", "property": "band gap", "method": {"name": "HSE06, without phonons or spin–orbit coupling", "program": "dft", "known_error": "In our tests HSE06 closed several narrow gaps, of up to 0.3 eV, and an optical one of 0.75 eV. A zero can also be false where the real crystal has a lower symmetry."}, "notes": ["The calculation keeps the crystal's symmetry, so it could miss a gap that needs orbitals or charges to order, or atoms to pair."], "structure": {"cell": {"a": 3.407, "c": 11.931}, "sites": [["Zr", "4f", "1/3", "2/3", 0.5973], ["N", "2a", 0, 0, 0], ["S", "2c", "1/3", "2/3", 0.25]], "relaxed_in": "r²SCAN", "starting_structure": "a calculated one from the Open Quantum Materials Database"}, "values": {"band_gap_eV": 0.0}, "ground_state": {"method": "r²SCAN", "program": "dft", "energy_above_hull_meV_per_atom": 83, "band_gap_eV": 0.0, "magnetic_order": "none"}, "run_times": {"this_property": ["HSE06 single point with band energies (8 atoms, 192 k-points, bands at 9 k-points): 19 s on 16 vCPUs (AMD EPYC)."]}}